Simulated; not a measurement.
{"formula": "Ta5Ru6In", "space_group": "P2/m", "property": "orbital make-up of the electronic states", "method": {"name": "r²SCAN, with Löwdin's projections of the states", "program": "our DFT code", "known_error": "In our tests on 61 crystals, our DFT code and VASP agreed within 0.05 eV on a centre and 1 point on a share nine times in ten, but another choice of orbitals often changes a share by 10 to 60% of itself, and typically moves a centre by 0.1 eV, or by 0.3 for an early metal's d and 0.7 for a metal's p."}, "notes": ["Our DFT code projects the states on free atoms' orbitals, made orthogonal by Löwdin's method, and our own script averages over energy, so counts and shares are approximate.", "A shell's centre is the mean energy of the middle 80% of its filled states, over all its element's atoms, and its marks are the means around their 10% and 90% points. Its count includes its share of the bonds, so a formally empty shell has one too.", "Energies are from the Fermi level, and states are counted down to −12 eV, or −17 for Ta 5d, In 5s and In 5p. A shell may have gaps between its marks, so its centre is a mean and needn't be a level. Weight in a distant band can pull a mark far out, and the centre too.", "Densities of states are of both spins, and are converged to about 5%, except beside narrow peaks and in dips. Those at the Fermi level are averaged over about 0.1 eV, so beside a steep edge they take in its tail.", "The rest of the states lies in shells that aren't named, such as most elements' outer s, or in no orbital, as between the atoms. Most metals' empty p shells aren't projected on, so their neighbours' counts and shares take in part of that weight.", "These states are calculated without spin–orbit coupling, which would split In 5p and Ta 5d."], "values": {"filled_shells": {"Ta 5d": {"electrons_per_atom": 3.7, "centre_eV": -3.54, "lower_mark_eV": -5.5, "upper_mark_eV": -1.0}, "Ru 4d": {"electrons_per_atom": 7.3, "centre_eV": -3.29, "lower_mark_eV": -5.3, "upper_mark_eV": -1.4}, "In 5s": {"electrons_per_atom": 1.0, "centre_eV": -7.4, "lower_mark_eV": -8.9, "upper_mark_eV": -2.6}, "In 5p": {"electrons_per_atom": 2.4, "centre_eV": -4.03, "lower_mark_eV": -6.5, "upper_mark_eV": -1.2}}, "states_at_the_fermi_level_per_eV_per_atom": 0.65, "mean_states_per_eV_per_atom_in_ranges_from_the_fermi_level": {"−1.5 to 0 eV": 0.44, "−0.3 to 0 eV": 0.63, "0 to 0.3 eV": 0.72, "0 to 1.5 eV": 1.08}, "shares_at_the_fermi_level_percent": {"Ru 4d": 46, "Ta 5d": 42, "In 5p": 3, "the rest": 9}, "states_at_the_fermi_level_per_eV_per_atom_of_its_element": {"Ta 5d": 0.65, "Ru 4d": 0.59, "In 5s": 0.021, "In 5p": 0.21}}, "structure": {"cell": {"a": 4.547, "b": 6.146, "c": 6.986, "beta": 103.6}, "sites": [["Ta", "1a", 0, 0, 0], ["Ta", "2m", 0.3198, 0, 0.6711], ["Ta", "2n", 0.3221, 0.5, 0.673], ["Ru", "2j", 0.5, 0.245, 0], ["Ru", "4o", 0.1896, 0.2503, 0.3468], ["In", "1b", 0, 0.5, 0]], "relaxed_in": "r²SCAN", "starting_structure": "a calculated one from the Alexandria database"}, "ground_state": {"method": "r²SCAN", "program": "our DFT code", "energy_above_hull_meV_per_atom": 60, "magnetic_order": "none"}, "notes_on_the_results": {"notes": ["Within 1.5 eV of the Fermi level the density of states, per eV and atom and averaged over about 0.1 eV, is highest (1.38) at +1.05 eV. Within 1.5 eV of the Fermi level it is lowest (0.18) at −0.75 eV."]}, "run_times": {"this_property": ["Our DFT code, r²SCAN single point with density of states (12 atoms, 288 k-points, 1,650-point k-mesh for the density of states): 56 s on 16 vCPUs (AMD EPYC)."]}}